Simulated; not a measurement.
{"formula": "Ag2Br2F", "space_group": "Pnma", "property": "optical response and colour of a metal", "method": {"name": "r²SCAN", "program": "dft", "known_error": "In our tests on 21 metals, its reflectance near 633 nm missed the measured one by 4 percentage points in the median, but by 19 to 28 in copper, TiN and AuAl₂, and in an earlier test by 38 in VN."}, "notes": ["The spectrum is that of independent particles, without local fields or spin–orbit coupling. The free electrons' damping isn't calculated, but taken as 0.1 eV. The transitions between bands are smeared by 0.1 eV, and their lifetimes, which would smooth peaks and dips, are left out.", "A reflectance is a flat surface's at normal incidence, and the colour is that of its mirror reflection in daylight. They and ε are means over polarisations. The film is free-standing and has that mean ε, and the sunlight is AM1.5G. The sphere is far smaller than the wavelength, and a value for a range is a mean over photon energy. The dip is the lowest clear local minimum from 390 to 750 nm, and its place is only rough.", "r²SCAN puts the filled d bands of Ag too high, so any transitions from them begin too low, in a true metal by some tenths of an eV.", "The lowest plasmon is taken as the first energy at which ε₁ rises through zero with an ε₂ under 2, or under 5 if that zero is sharp. The strongest peak of energy loss can lie far higher."], "caution": "The crystal's structure or ground state is in some doubt; see the notes after the results.", "values": {"unscreened_plasma_energy_of_free_electrons_eV": 1.8, "least_unscreened_plasma_energy_over_polarisations_eV": 0.92, "polarisation_of_plasmon_and_onset": "along a", "lowest_plasmon_eV": 2.42, "interband_onset_eV": null, "width_of_clear_window_above_plasmon_eV": 1.79, "reflectance_percent": {"450 nm": 5, "550 nm": 21, "633 nm": 29, "650 nm": 29}, "permittivity_at_633_nm": {"ε1": -0.18, "ε2": 1.4}, "dip_in_reflectance": {"wavelength_nm": 470, "reflectance_percent": 5}, "interband_ε2": {"0.5 eV": 47, "0.75 eV": 19, "1 eV": 6.5, "1.25 eV": 4.1, "1.5 eV": 2.4, "2 eV": 1.3, "3 eV": 0.41, "5 eV": 2.0}, "plasmonic_quality_−ε1/ε2_at_633_nm": 0.13, "colour_CIELAB": {"L*": 53, "a*": 9, "b*": 44, "C*": 45}, "sunlight_absorbed_by_an_opaque_piece_percent": 62, "daylight_through_a_10_nm_film_percent": 92, "width_of_hyperbolic_range_eV": 0.43, "absorption_of_a_small_sphere_in_water_um2_per_um3": {"400 to 700 nm": 15, "700 to 1350 nm": 25}, "mean_interband_ε2_from_800_to_2500_nm": 13}, "structure": {"cell": {"a": 7.202, "b": 5.991, "c": 10.367}, "sites": [["Ag", "4c", 0.0434, 0.25, 0.2296], ["Ag", "4c", 0.1434, 0.25, 0.5755], ["Br", "4c", 0.321, 0.25, 0.0574], ["Br", "4c", 0.459, 0.25, 0.7073], ["F", "4c", 0.2771, 0.25, 0.3884]], "relaxed_in": "r²SCAN", "starting_structure": "a calculated one from the Alexandria database"}, "ground_state": {"method": "r²SCAN", "program": "dft", "energy_above_hull_meV_per_atom": 22, "magnetic_order": "none"}, "notes_on_the_results": {"notes": ["The free electrons' plasma energy is 1.80 eV (2.4 along a, 1.8 along b and 0.9 along c). The plasmon is given for light polarised along a, where the crystal conducts best. With the transitions between bands, the lowest plasmon lies at 2.42 eV, where that polarisation's ε₁ rises through zero and ε₂, with the free electrons' part, is 0.52. By axis, the lowest plasmons are: 2.42 eV along a, 1.30 eV along b and 2.17 eV along c.", "Up to 8 eV, the mean ε₂ of the transitions between bands has a local peak of 4.3 at 6.0 eV. For light polarised along a, the ε₂ of the transitions between bands is already over 1 at 0.3 eV, the lowest energy that is looked at, so no onset is given. But it falls under 1 higher up. Counting only energies below 5 eV, it stays there longest from 2.17 eV, and that stretch ends at 4.21 eV. It stays under 1 from the plasmon up to 4.21 eV, which is a clear window of 1.79 eV.", "At 633 nm, by axis, ε is −2.3 + 2.3i along a, 2.5 + 0.27i along b and −0.70 + 1.7i along c. Depending on the polarisation, it reflects 51% along a, 5% along b and 31% along c, a contrast of 46 points.", "Between 0.5 and 5 eV, a small sphere of it in water absorbs with its most prominent peak at 1.75 eV, where its cross-section for each volume is 46 μm² per μm³ and ε is −3.5 + 2.2i for the polarisation that absorbs most. The sphere's plasmon needs ε₁ near −3.5 and a small ε₂.", "From 1.46 eV to 1.89 eV the crystal is hyperbolic: ε₁ is negative for one polarisation and positive for another, and in both larger in size than ε₂. The loss matters least at 1.68 eV, where ε is −4.4 + 2.5i along a, 1.7 + 0.42i along b and −2.1 + 2.0i along c. Its lower end is set by the positive ε₁, and just beyond it ε is 0.76 + 0.80i along b. Its upper end is set by the negative ε₁, and just beyond it ε is −2.3 + 2.3i along a. The next widest such range is from 1.95 to 2.29 eV.", "The remaining notes are on the crystal's structure and ground state.", "By the formula's charges, there are holes on its Ag or its anions, which r²SCAN may spread too far. So the real crystal may have moments or a gap, as most other salts with such holes do in our calculations."]}, "run_times": {"this_property": ["r²SCAN single point with independent-particle optics (20 atoms, 144 k-points, 72-point k-mesh for the optics, 246 bands, k·p interpolation between the k-points): 30 s on 16 vCPUs (AMD EPYC)."]}}